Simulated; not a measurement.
{"formula": "CaP4O11", "space_group": "P2_1/c", "property": "band gap under pressure", "method": {"name": "r²SCAN, from cells of slightly less and more volume with the shape and atoms relaxed, at 0 K", "program": "dft", "known_error": "In our tests of r²SCAN on nine mostly stiff crystals without moments, the gap's dE/d ln V was on average 1.0 eV from the measured one and its dE/dP 7 meV per GPa, though a soft crystal's error per GPa can be many times that."}, "notes": ["The remaining notes are on the crystal's structure and ground state.", "The gap in r²SCAN is typically 20 to 30% too narrow, by our tests."], "caution": "Some of these results are doubtful; see the notes after them.", "structure": {"cell": {"a": 8.617, "b": 12.723, "c": 12.157, "beta": 133.01}, "sites": [["Ca", "4e", 0.0057, 0.0282, 0.2358], ["P", "4e", 0.0019, 0.7128, 0.9073], ["P", "4e", 0.3471, 0.1565, 0.604], ["P", "4e", 0.3478, 0.667, 0.2289], ["P", "4e", 0.3581, 0.504, 0.6699], ["O", "4e", 0.0027, 0.6049, 0.864], ["O", "4e", 0.0277, 0.1939, 0.1759], ["O", "4e", 0.1692, 0.2217, 0.575], ["O", "4e", 0.2195, 0.7338, 0.082], ["O", "4e", 0.2244, 0.6093, 0.2505], ["O", "4e", 0.23, 0.5295, 0.7058], ["O", "4e", 0.2706, 0.0127, 0.0166], ["O", "4e", 0.2839, 0.0933, 0.4792], ["O", "4e", 0.4574, 0.0945, 0.7532], ["O", "4e", 0.4979, 0.5987, 0.2276], ["O", "4e", 0.4921, 0.7464, 0.8552]], "relaxed_in": "r²SCAN", "starting_structure": "a calculated one from the Materials Project"}, "values": {"gap_slope_with_pressure_meV_per_GPa": 85.6, "gap_slope_with_log_volume_eV": -2.36, "least_direct_gap_slope_with_log_volume_eV": null, "hydrostatic_bulk_modulus_GPa": 27.5}, "ground_state": {"method": "r²SCAN", "program": "dft", "energy_above_hull_meV_per_atom": 0, "band_gap_eV": 6.28, "magnetic_order": "none"}, "notes_on_the_results": {"notes": ["With 2% less and more volume (steps of 0.02 in ln V), and the shape and atoms relaxed, the pressure changes by +0.56 and −0.54 GPa, which is a bulk modulus of 27.5 GPa. Each 1% of volume changes a by 0.59%, b by 0.30% and c by 0.45%, and the angles too.", "The r²SCAN gap changes by +44 meV when squeezed and by −50 meV when stretched, so dE/d ln V is −2.36 eV and dE/dP is 85.6 meV per GPa.", "The least direct gap changes by +37 meV when squeezed and by −56 meV when stretched. Those make no single slope. The squeezed side alone gives a dE/d ln V of −1.86 eV and the stretched side −2.79, and neither counts as a result."]}, "run_times": {"this_property": ["r²SCAN relaxation in a fixed cell, 9 runs (64 atoms, 36 k-points): from 34 s (2 steps) to 87 s (7 steps) on 16 vCPUs (AMD EPYC), summing to 10 min.", "r²SCAN single point with band energies, 3 runs (64 atoms, 12 k-points, bands at 23 k-points): 19 to 26 s each on 16 vCPUs (AMD EPYC), summing to 70 s.", "Together these used 3.0 vCPU-hours."]}}